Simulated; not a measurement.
{"formula": "BaYCuSe3", "space_group": "Cmcm", "property": "lattice thermal conductivity", "of": {"temperature_K": 300}, "method": {"name": "the phonons' Boltzmann equation with three-phonon, four-phonon and isotope scattering, and wave-like tunnelling between branches, on forces from r²SCAN+rVV10", "program": "The DFT code, phono3py 4.13 and FourPhonon 1.3, with our own scripts for the force constants", "known_error": "In our test of r²SCAN near 300 K on 44 crystals that are bonded in three dimensions, it lay typically 13% above single crystals' measured values and 50% above polycrystals', and one in ten was off by a factor of 2."}, "notes": ["The crystal is taken as perfectly ordered, and any mixing of its elements on one kind of site, as in a solid solution, would usually lower the conductivity, and greatly if their masses differ widely.", "The conductivity is a mean over directions, for the perfect lattice as it is at 0 K, whether or not that survives to this temperature.", "The force constants were fitted to the forces in 118 randomly displaced supercells, with Born charges found by perturbation theory with r²SCAN.", "The strongest bonds set the cubic forces' share, which says little of a loosely held atom.", "The carriers' medians are weighted by the heat that each mode carries, and that of the free path needn't be the product of the other two. These medians follow whichever modes still carry the heat, so more scattering can raise them.", "The carriers' speed along a direction is only its part that way, and the figures that name no direction are of the mean.", "Branches are counted from the lowest at each wavevector.", "The phonons' mesh has 750 wavevectors, and a listed mode's share of the heat is that of all its equivalent wavevectors together. The modes nearest Γ also stand for the longer waves that the mesh misses, so their shares, and those of the lowest frequencies, depend on the mesh.", "Tunnelling between branches is in the conductivity, and is left out of the shares of the heat and of the medians.", "The grains' walls are taken to scatter every phonon. The values by axis within one grain have the bulk crystal's tunnelling.", "An element's sites are numbered in the order in which the structure lists them.", "Wavevectors q are in the reciprocal axes of the conventional cell. After ≡ comes the shortest equivalent one.", "The remaining notes are on the crystal's structure and ground state.", "r²SCAN+rVV10 puts Cu's and Ag's filled d levels too high, so such a compound's gap is typically 0.6 to 1.1 eV too narrow, and can close."], "structure": {"cell": {"a": 4.148, "b": 13.908, "c": 10.591}, "sites": [["Ba", "4c", 0, 0.2538, 0.25], ["Y", "4a", 0, 0, 0], ["Cu", "4c", 0, 0.533, 0.25], ["Se", "4c", 0, 0.9321, 0.25], ["Se", "8f", 0, 0.3648, 0.5616]], "relaxed_in": "r²SCAN+rVV10", "starting_structure": "a calculated one from the Materials Project"}, "values": {"conductivity_W_per_m_K": 2.3, "conductivity_by_axis_W_per_m_K": {"a": 3.3, "b": 1.6, "c": 1.9}, "isotopically_pure_conductivity_W_per_m_K": 2.3, "conductivity_in_100_nm_grains_W_per_m_K": 1.7, "conductivity_by_axis_within_one_100_nm_grain_W_per_m_K": {"a": 2.5, "b": 1.0, "c": 1.6}, "frequency_below_which_heat_is_carried_in_100_nm_grains_cm-1": {"50%": 54, "90%": 134}, "percent_of_heat_by_the_lowest_three_branches_in_100_nm_grains": 50, "lattice_thermal_diffusivity_mm2_per_s": 1.4, "isochoric_heat_capacity_MJ_per_m3_K": 1.57, "heat_carriers": {"median_free_path_nm": 19, "median_speed_km_per_s": 1.9, "median_lifetime_ps": 11, "percent_of_heat_capacity_that_carries_half_the_heat": 1.6}, "heat_carriers_along_the_best_direction": {"median_speed_km_per_s": 1.7, "median_lifetime_ps": 9.8, "percent_of_heat_capacity_that_carries_half_the_heat": 1.2}, "heat_carriers_along_the_worst_direction": {"median_speed_km_per_s": 1.7, "median_lifetime_ps": 17, "percent_of_heat_capacity_that_carries_half_the_heat": 0.22}, "frequency_below_which_heat_is_carried_cm-1": {"50%": 44, "90%": 128}, "percent_of_heat_by_frequency_cm-1": {"0 to 20": 15, "20 to 40": 29, "40 to 60": 21, "60 to 80": 12, "80 to 100": 5, "100 to 120": 6, "120 to 140": 5, "140 to 160": 1, "160 to 180": 1, "over 180": 4}, "percent_of_heat_by_branch": {"1": 16, "2": 21, "3": 23, "4": 5, "5": 5, "6": 3, "7 to 36": 27}, "modes_that_carry_the_most_heat": [{"branch": 3, "at": "q = (0, 1/5, 0)", "equivalent_wavevectors": 2, "frequency_cm-1": 17, "speed_km_per_s": 3.6, "lifetime_ps": 100, "percent_of_heat": 3.4}, {"branch": 2, "at": "q = (1/15, 1/5, 0)", "equivalent_wavevectors": 4, "frequency_cm-1": 16, "speed_km_per_s": 2.1, "lifetime_ps": 130, "percent_of_heat": 3.0}, {"branch": 3, "at": "q = (1/15, 0, 0)", "equivalent_wavevectors": 2, "frequency_cm-1": 23, "speed_km_per_s": 4.3, "lifetime_ps": 48, "percent_of_heat": 2.7}, {"branch": 3, "at": "q = (1/15, 1/5, 0)", "equivalent_wavevectors": 4, "frequency_cm-1": 31, "speed_km_per_s": 4.2, "lifetime_ps": 22, "percent_of_heat": 2.0}, {"branch": 3, "at": "q = (1/15, 1/5, 1/5)", "equivalent_wavevectors": 8, "frequency_cm-1": 37, "speed_km_per_s": 3.5, "lifetime_ps": 14, "percent_of_heat": 1.7}, {"branch": 3, "at": "q = (1/15, 0, 1/5)", "equivalent_wavevectors": 4, "frequency_cm-1": 33, "speed_km_per_s": 3.6, "lifetime_ps": 19, "percent_of_heat": 1.5}, {"branch": 1, "at": "q = (0, 1/5, 1/5)", "equivalent_wavevectors": 4, "frequency_cm-1": 17, "speed_km_per_s": 2.1, "lifetime_ps": 48, "percent_of_heat": 1.2}, {"branch": 3, "at": "q = (0, 0, 1/5)", "equivalent_wavevectors": 2, "frequency_cm-1": 26, "speed_km_per_s": 3.5, "lifetime_ps": 25, "percent_of_heat": 1.2}], "heat_capacity_weighted_anharmonic_linewidth_percent_of_frequency": 2.2, "cubic_forces_at_classical_thermal_displacements_percent_of_harmonic": 20, "four_phonon_percent_of_heat_carrying_phonons_scattering": 10, "tunnelling_percent_of_conductivity": 7}, "ground_state": {"method": "r²SCAN+rVV10", "program": "dft", "energy_above_hull_meV_per_atom": 0, "magnetic_order": "none"}, "notes_on_the_results": {"notes": ["The conductivity would be 12% higher without four-phonon scattering, and 1% lower in the relaxation-time approximation.", "Our own correction for the longest sound waves, which phono3py's mesh samples poorly, gives 9% of the conductivity.", "Tunnelling isn't calculated again for the mean values without four-phonon scattering, with one isotope of each element and in grains, but is held at 0.15 W/(m K).", "By the fitted force constants, the lowest optical mode at Γ is 51 cm⁻¹, with 37% of its kinetic energy on Se (26% on Se2 and 11% on Se1), 37% on Ba and 21% on Y; and the lowest mode of the waves that double the cell, at the zone-boundary point q = (1, 0, 0) ≡ (0, 1, 0), is 23 cm⁻¹, moving the atoms mostly along c, with 41% of its kinetic energy on Se (31% on Se2 and 11% on Se1), 32% on Ba and 20% on Y. Under 40 cm⁻¹ the fit can be off by tens of cm⁻¹, and can hide a weak instability.", "A separate calculation of its harmonic spectrum, by frozen waves, found no imaginary mode at its own wavevectors."]}, "run_times": {"this_property": ["Drawing of randomly displaced supercells: 1 s on 4 vCPUs (Intel Xeon).", "r²SCAN+rVV10 single point, 122 runs: from 11 s (48 atoms, 4 k-points) to 84 s (60 atoms, 24 k-points) on 16 vCPUs, summing to 44 min.", "r²SCAN DFPT permittivity and Born charges with their ground state (12 atoms, 96 k-points, further k-points of its own for the field's response): 43 s on 16 vCPUs (AMD EPYC).", "phono3py and FourPhonon, phonon Boltzmann transport with three-phonon scattering and randomly sampled four-phonon processes, after a fit of force constants to given forces (12 atoms, 750 three-phonon q-points): 4.5 min on 16 vCPUs (Intel Xeon).", "Together these used 13 vCPU-hours."]}}